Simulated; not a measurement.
{"formula": "PbMgNiF6", "space_group": "P-31c", "property": "magnetic ordering temperature, exchange couplings and magnons", "method": {"name": "r²SCAN+U (U = 2.4 eV on Ni) fit to collinear orders' energies, with a classical Monte Carlo", "program": "The DFT code and UppASD 6.0.2", "known_error": "On oxides and fluorides with a U it was mostly too low, and came within a quarter of the measured ordering temperature for 7 of 9 in our first test but only 1 of 11 in a second, where it gave 0.1 to 2 times the measured one, and it was far too high for a ferromagnetic iodide."}, "notes": ["These values belong to the calculated collinear order, which may well not be the real one, and another order would have others.", "The couplings are from the energies of collinear orders, with the relaxed crystal held. 10 runs were made, in cells of up to 36 atoms. The k-meshes have 24 to 48 points.", "The model leaves out anisotropy, which can hold a collinear order against a small gain.", "The Curie–Weiss temperature is much rougher than an ordering temperature, and can have the wrong sign where couplings compete.", "A coupling's neighbours are the number of such pairs that an atom of its first site has, on average.", "With the same couplings, quantum spins S would have mean-field and Curie–Weiss temperatures (S + 1)/S times as large as these classical ones.", "With a U the couplings and magnons may still be too strong. Classical spins order too low, which can hide that in the temperature.", "The values leave out spin–orbit coupling.", "The remaining notes are on the crystal's structure and ground state.", "In our tests on five chlorides and bromides, the gap in r²SCAN with a U was up to 1.5 eV too narrow. We have tested no fluoride, whose gap may be several eV too narrow.", "With spin–orbit coupling a gap in r²SCAN+U is usually too narrow, so it needn't be nearer the real one than the gap without.", "r²SCAN+U can choose the wrong magnetic order, or give one to a crystal that really has none."], "caution": "Some of these results are doubtful; see the notes after them.", "values": {"neel_temperature_K": null, "mean_field_temperature_K": null, "curie_weiss_temperature_K": -1.0, "model_keeps_the_order": false, "magnon_bandwidth_meV": null, "mean_spins_with_what_they_induce_μB": {"Ni": 2.0}, "chief_couplings": [{"pair": "Ni–Ni", "distance_Å": 5.27, "neighbours": 6, "spins": "parallel", "J_meV": -0.03}, {"pair": "Ni–Ni", "distance_Å": 6.07, "neighbours": 6, "spins": "opposed", "J_meV": 0.01}, {"pair": "Ni–Ni", "distance_Å": 8.04, "neighbours": 6, "spins": "opposed", "J_meV": -0.02}]}, "structure": {"cell": {"a": 5.27, "c": 10.515}, "sites": [["Pb", "2b", 0, 0, 0], ["Mg", "2c", "1/3", "2/3", 0.25], ["Ni", "2d", "2/3", "1/3", 0.25], ["F", "12i", 0.0031, 0.3702, 0.1458]], "relaxed_in": "r²SCAN+U (U = 2.4 eV on Ni)", "starting_structure": "a calculated one from the Alexandria database"}, "ground_state": {"method": "r²SCAN+U", "program": "dft", "energy_above_hull_meV_per_atom": 22, "magnetic_order": "antiferromagnetic", "kind_of_order_is_decided_in_this_method": false}, "notes_on_the_results": {"notes": ["They are fitted to E = −Σ J e·e over pairs of unit vectors, so a positive J favours parallel spins. There are 3 couplings, out to 8.0 Å, which take in those of longer bonds. The fit misses the energies by 0.00 meV per spin, where those energies span 0.24 meV per spin. One of the orders lies 0.13 meV per spin below the calculated order.", "All of one atom's couplings add up to: Ni −0.04 meV. In such a sum each counts as positive where it favours this order. In the model, parallel spins lie 0.11 meV per spin above this order, with the structure held.", "Cooled in UppASD, the model ends in another collinear order, 0.13 meV per spin below this order. In that state the Ni–Ni pairs at 5.27 Å that are parallel in this order have a mean cosine of −0.33, and the Ni–Ni pairs at 6.07 Å that are opposed in this order have a mean cosine of +0.33.", "In a classical Monte Carlo (UppASD) the cooled state orders at 0.58 K, against 0.82 K in mean field. Since that state isn't the collinear order that was calculated, neither of its temperatures is given as a value.", "The remaining notes are on the crystal's structure and ground state.", "The magnetic order is undecided, since the lowest states are too close to rank with confidence.", "The gap depends on the order: in r²SCAN+U and on the same k-points, another state, with a net moment of 2.0 μB per formula unit, has a gap that is 0.18 eV narrower."]}, "run_times": {"this_property": ["r²SCAN+U single point, 2 runs (18 atoms, 48 k-points, spin-polarised): 13 to 20 s each on 4 vCPUs (Intel Xeon).", "r²SCAN+U single point, 8 runs (36 atoms, spin-polarised): from 10 s (48 k-points) to 30 s (24 k-points) on 16 vCPUs, summing to 2.1 min.", "UppASD, classical Heisenberg Monte Carlo temperature scan with the model's ground state (2 spins and 18 couplings per cell, supercells of some thousands of spins): 26 s on 16 vCPUs (AMD EPYC).", "Together these used 42 vCPU-minutes."]}}